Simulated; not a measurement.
{"formula": "As2Se2S", "space_group": "C2/m", "property": "large polarons", "method": {"name": "r²SCAN+rVV10, by Fröhlich's model and Feynman's solution of it, from the band masses, the Born charges and the vibrations at Γ, with the response to a field in r²SCAN", "program": "dft", "known_error": "In our tests on six simple semiconductors and halides, the electrons' coupling lay within 20% of the value that follows from measurements in five (listed by Devreese, arXiv:cond-mat/0004497) and was half of it in CuCl (whose measured phonon we took from memory), and holes, edges of d or f bands and compounds of Pb, Bi or Po weren't tested."}, "notes": ["Spin–orbit coupling is left out. Where an edge is made of the levels of As or Se, other than s levels, it can change that carrier's mass severalfold, and the other values change with the mass.", "Masses are in electron masses, at the polar phonons' energy from each band edge, and α is the Fröhlich coupling. The model leaves out short-range forces, which can trap a carrier whatever its α.", "Here k is in the reciprocal vectors of the cell that is given."], "caution": "Some of these results are doubtful; see the notes after them.", "values": {"electron_frohlich_coupling": 0.67, "electron_polaron_binding_meV": 13, "electron_polaron_mass_m_e": 0.21, "hole_frohlich_coupling": 1.03, "hole_polaron_binding_meV": 20, "hole_polaron_mass_m_e": 0.56, "mean_longitudinal_polar_phonon_meV": 20}, "structure": {"cell": {"a": 13.73, "b": 3.672, "c": 9.455, "beta": 95.85}, "sites": [["As", "4i", 0.1076, 0, 0.4223], ["As", "4i", 0.2938, 0, 0.8689], ["Se", "4i", 0.2672, 0, 0.3302], ["Se", "4i", 0.4758, 0, 0.7204], ["S", "4i", 0.1431, 0, 0.9568]], "relaxed_in": "r²SCAN+rVV10", "starting_structure": "a calculated one, made by putting other elements into a structure from the Materials Project or the Crystallography Open Database and relaxing it with the learned potential PET-OMat"}, "ground_state": {"method": "r²SCAN+rVV10", "program": "dft", "energy_above_hull_meV_per_atom": 36, "magnetic_order": "none"}, "notes_on_the_results": {"notes": ["ε∞ is 14.41 and ε₀ is 74.0, and 1/ε∞ − 1/ε₀, as a mean over directions, is 0.0514. The longitudinal polar modes that screen most lie between 9 and 35 meV. One mean stands for them only roughly.", "Electrons, at a point near k = (0.33, 0, −0.44): the conductivity mass is 0.18, and α uses ⟨√m⟩² = 0.23. Summed over the polar modes, α is 0.67, and with a mean phonon of 19 meV the length √(ħ/2mω) is 29.8 Å. The polaron is bound by 12.8 meV, and its mass is 0.21. With the band's anisotropy, the coupling is taken to add to the polaron's mass as α = 0.89 would in a round band. By direction and band, the masses run from about 0.11 to 1.7 or more, so one mass stands for them only roughly.", "Holes, at a point near k = (0, 0.12, 0): the conductivity mass is 0.45, and α uses ⟨√m⟩² = 0.54. Summed over the polar modes, α is 1.03, and with a mean phonon of 19 meV the length √(ħ/2mω) is 19.2 Å. The polaron is bound by 20.0 meV, and its mass is 0.56. With the band's anisotropy, the coupling is taken to add to the polaron's mass as α = 1.29 would in a round band. By direction and band, the masses run from about 0.22 to 1.6 or more, so one mass stands for them only roughly. Another valley at a point near k = (0, 0.24, 0.5), 0.12 eV further from the gap, is left out.", "With so narrow a calculated gap, ε∞ and a light band's mass can be far off, and the polarons' values with them.", "The remaining notes are on the crystal's structure and ground state.", "Another structure of this formula, one from our own calculations in space group P1, whose strongest bonds, judged by their lengths, form layers, lies 34 meV per atom below the crystal.", "At its size, the gap in r²SCAN+rVV10 is typically 20 to 40% too narrow, by our tests, and can be under half the real one."]}, "run_times": {"this_property": ["r²SCAN+rVV10 finite-difference Γ-point phonons with their ground state, 2 runs (10 atoms): 1.7 min (108 k-points) and 5.4 min (432 k-points) on 16 vCPUs (AMD EPYC).", "r²SCAN DFPT permittivity and Born charges with their ground state (10 atoms, 108 k-points, 525-point k-mesh for the density and further k-points of its own for the field's response): 2.8 min on 16 vCPUs (AMD EPYC).", "r²SCAN+rVV10 single point with band energies, 5 runs (10 atoms, 108 k-points): from 7 s (bands at 24 k-points) to 16 s (bands at 196 k-points) on 16 vCPUs (AMD EPYC), summing to 53 s.", "r²SCAN+rVV10 single point with band energies, 3 runs (10 atoms, 108 k-points): from 9 s (bands at 10 k-points) to 14 s (bands at 1 k-point) on 4 vCPUs (AMD EPYC), summing to 36 s.", "Together these used 2.9 vCPU-hours."]}}